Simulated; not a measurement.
{"formula": "FePt2Cd", "space_group": "P4/mmm", "property": "magnetic ground state among collinear orders", "method": {"name": "r²SCAN", "program": "dft", "known_error": "On metals of V to Ni other than oxides and halides in our tests, it told rightly whether a magnet has a net moment or is an antiferromagnet in 82 of 96, made strong magnets' net moments 14% too large on average, and gave moments to 13 of 22 that have no magnetic order. Its competing phases and elements may have used any of our builds. Put on one zero, their energies agreed within 0.13 meV per atom in nine of ten, but about one magnetic run in fifty ended in another state."}, "notes": ["The moments are spins alone, and a site's is that within a sphere whose radius is about 0.4 of its atom's shortest bond.", "The values with spin–orbit coupling rest on a further run, with no atom moved and the spins started along c. All the others leave it out.", "Plain r²SCAN's moments in the antiferromagnetic metals that we tested were about right where the measured ones are large, but 1 to 2 μB too high where those are about 2 μB or less. Plain r²SCAN also gives moments, small or large, to many metals that have no magnetic order."], "caution": "Some of these results are doubtful; see the notes after them.", "structure": {"cell": {"a": 2.893, "c": 7.418}, "sites": [["Fe", "1a", 0, 0, 0], ["Pt", "2h", 0.5, 0.5, 0.2211], ["Cd", "1b", 0, 0, 0.5]], "relaxed_in": "r²SCAN", "starting_structure": "a calculated one from the Alexandria database"}, "values": {"magnetic_order": "antiferromagnetic", "kind_of_order_is_decided_in_this_method": true, "net_moment_μB_per_formula_unit": 0.0, "site_moments_μB": {"Fe": [3.41, -3.41]}, "with_spin_orbit": {"sizes_of_spin_moments_μB": {"Fe": 3.39}}, "without_it_on_the_same_k_points": {"sizes_of_spin_moments_μB": {"Fe": 3.41}}, "list_of_orders": [{"order": "the ground state's order (spins opposed in all of the Fe–Fe pairs at 2.90 Å, none at 4.10 Å and all at 7.40 Å)", "energy_meV_per_magnetic_atom": -21}, {"order": "spins opposed in none of the Fe–Fe pairs at 2.90 Å, none at 4.10 Å and all at 7.40 Å", "energy_meV_per_magnetic_atom": -18.1}, {"order": "parallel spins", "energy_meV_per_magnetic_atom": 0}, {"order": "spins opposed in half of the Fe–Fe pairs at 2.90 Å, all at 4.10 Å and all at 7.40 Å", "energy_meV_per_magnetic_atom": 12.1}]}, "ground_state": {"method": "r²SCAN", "program": "dft", "energy_above_hull_meV_per_atom": 0}, "notes_on_the_results": {"notes": ["By their coarse meshes of k-points, the list's energies can be several meV off.", "Spins are opposed in all of the Fe–Fe pairs at 2.89 Å and in none at 4.09 Å. The spins form alternating (111) layers, 2.0 Å apart.", "This is the lowest state found from nine collinear starts. The list's distances and energies, per Fe, are from rougher runs with fewer k-points, on the structure relaxed from parallel spins. With the two compared states relaxed and with the full k-points, this state lies 24 meV per Fe below parallel spins. The list leaves out further states, from +50 up."]}}